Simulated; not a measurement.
{"material": "Ge/Si₀.₄₀₆₂₅Ge₀.₅₉₃₇₅ on Ge(110)", "family": "junctions of silicon, germanium and tin", "design": {"substrate": "Ge", "face": "110", "first": "Ge", "second": "Si0.40625Ge0.59375"}, "junction": "Ge/Si₀.₄₀₆₂₅Ge₀.₅₉₃₇₅ on Ge(110)", "substrate": "Ge", "face": "110", "method": "VASP. Each layer is strained to the substrate's lattice and relaxed in r²SCAN+rVV10. Its band edges are HSE06's, plus the shift that spin–orbit coupling gives the valence edge in r²SCAN. A superlattice of the two, relaxed in r²SCAN, lines them up. An alloy's conduction edge is the centre of its lowest unfolded valley. Its valence edge comes from the centre of its cell's three top levels, split again by the standard three-band formula, with its parents' calculated splitting under this strain and the cell's own strength of spin–orbit coupling.", "check_against_measurements": {"summary": "Against 19 measured junctions on (001), the barrier for holes missed by 0.10 eV on average, which passed narrowly. Most were measured by only one laboratory each, 17 have pure silicon as one side, and only three differ in tin, by up to 10%. The four barriers for electrons all join silicon to alloys with at most 35% germanium, so those in germanium-rich or tin alloys are unchecked, as are junctions of germanium with its tin alloys, the (110) face and the gaps.", "properties": {"barrier for holes": {"bar": "met", "least_change_taken_as_resolved": "0.2 eV"}, "barrier for electrons": {"bar": "missed, with only four measured junctions against the six needed, though those were 0.05 eV off on average", "least_change_taken_as_resolved": "0.2 eV"}}}, "limits": "The atoms are at rest and the interfaces abrupt. Each layer is taken as coherent and uniform, whether or not it could be grown so. This method's gaps are mostly too small, by up to about 0.3 eV in cubic III–V compounds, 0.5 in cubic II–VI ones and 0.9 in ZnO, so it can close a narrow gap that is really open. Against the centre of the top levels in cells of 256 atoms, in r²SCAN without spin–orbit coupling, an alloy's valence edge was mostly within 0.04 eV, but up to 0.12 too low in alloys of very unlike anions, whose highest, partly localised level lay up to 0.18 above it. The small cell also mixes the valleys, so the conduction edge can lie 0.3 eV above the cell's lowest level, and is then uncertain by about 0.1.", "definition": "A barrier is the step in energy that a carrier meets in passing from the first layer into the second, as the mean of the superlattice's two interfaces. For electrons it is the second layer's conduction edge less the first's, and for holes the first layer's valence edge less the second's.", "barriers_eV": {"HSE06": {"electrons": -0.08, "holes": 0.195}, "HSE06 with spin–orbit coupling": {"electrons": -0.08, "holes": 0.262}}, "alignment_as_calculated": "of type II, with electrons in the second layer and holes in the first, whose edges lie 0.64 eV apart, though its smaller barrier is near enough to zero for the method's error to change the type", "first_layer": {"material": "Ge", "cell": "four atoms", "unstrained_a_by_Vegards_law_A": 5.65, "mean_strain_in_plane_percent": 0.0, "strain_along_growth_axis_percent": -0.0, "mean_tensile_stress_in_plane_GPa": -0.1, "mean_bond_lengths_A": {"Ge–Ge": 2.447}, "band_gap_eV": {"HSE06": 0.812, "HSE06 with spin–orbit coupling": 0.716}, "HSE06_valleys_above_conduction_edge_eV": {"L": [-0.0, -0.0, 0.0, 0.0], "Γ": [0.09], "Δ": [0.24, 0.24, 0.24], "X": [0.44, 0.44, 0.44]}, "r2SCAN_splitting_of_top_two_valence_bands_eV": 0.0, "structure_before_relaxing": {"cell_A": [[3.995, 0.0, 0.0], [0.0, 5.65, 0.0], [0.0, 0.0, 3.995]], "symbols": ["Ge", "Ge", "Ge", "Ge"], "positions_A": [[0.0, 0.0, 0.999], [0.0, 1.412, 2.996], [1.998, 2.825, 2.996], [1.998, 4.238, 0.999]]}, "structure_after_relaxing": {"cell_A": [[3.995, 0.0, 0.0], [0.0, 5.65, 0.0], [0.0, 0.0, 3.995]], "symbols": ["Ge", "Ge", "Ge", "Ge"], "positions_A": [[0.0, 0.0, 0.999], [0.0, 1.412, 2.996], [1.998, 2.825, 2.996], [1.998, 4.238, 0.999]]}}, "second_layer": {"material": "Si0.40625Ge0.59375", "cell": "one special quasirandom structure of 32 atoms", "unstrained_a_by_Vegards_law_A": 5.561, "mean_strain_in_plane_percent": 1.6, "strain_along_growth_axis_percent": -0.84, "mean_tensile_stress_in_plane_GPa": 3.3, "mean_bond_lengths_A": {"Ge–Ge": 2.462, "Si–Ge": 2.415, "Si–Si": 2.388}, "band_gap_eV": {"HSE06": 0.928, "HSE06 with spin–orbit coupling": 0.899}, "HSE06_valleys_above_conduction_edge_eV": {"Δ": [0.0, 0.0, 0.03], "L": [0.05, 0.05, 0.32, 0.31], "X": [0.15, 0.13, 0.06], "Γ": [0.83]}, "splitting_of_top_two_valence_bands_from_its_parents_under_this_strain_eV": 0.157, "small_cells_own_highest_level_above_the_valence_edge_eV": 0.009, "structure_before_relaxing": {"cell_A": [[7.99, 0.0, 0.0], [0.0, 11.3, 0.0], [0.0, 0.0, 7.79]], "symbols": ["Si", "Si", "Ge", "Ge", "Si", "Ge", "Si", "Ge", "Ge", "Si", "Si", "Ge", "Ge", "Si", "Ge", "Si", "Ge", "Ge", "Ge", "Ge", "Si", "Ge", "Ge", "Si", "Ge", "Si", "Ge", "Ge", "Ge", "Ge", "Si", "Si"], "positions_A": [[0.0, 0.0, 0.974], [0.0, 1.412, 2.921], [1.998, 2.825, 2.921], [1.998, 4.238, 0.974], [0.0, 0.0, 4.869], [0.0, 1.412, 6.816], [1.998, 2.825, 6.816], [1.998, 4.238, 4.869], [0.0, 5.65, 0.974], [0.0, 7.062, 2.921], [1.998, 8.475, 2.921], [1.998, 9.888, 0.974], [0.0, 5.65, 4.869], [0.0, 7.062, 6.816], [1.998, 8.475, 6.816], [1.998, 9.888, 4.869], [3.995, 0.0, 0.974], [3.995, 1.412, 2.921], [5.993, 2.825, 2.921], [5.993, 4.238, 0.974], [3.995, 0.0, 4.869], [3.995, 1.412, 6.816], [5.993, 2.825, 6.816], [5.993, 4.238, 4.869], [3.995, 5.65, 0.974], [3.995, 7.062, 2.921], [5.993, 8.475, 2.921], [5.993, 9.888, 0.974], [3.995, 5.65, 4.869], [3.995, 7.062, 6.816], [5.993, 8.475, 6.816], [5.993, 9.888, 4.869]]}, "structure_after_relaxing": {"cell_A": [[7.99, 0.0, 0.0], [0.0, 11.3, 0.0], [0.0, 0.0, 7.798]], "symbols": ["Si", "Si", "Ge", "Ge", "Si", "Ge", "Si", "Ge", "Ge", "Si", "Si", "Ge", "Ge", "Si", "Ge", "Si", "Ge", "Ge", "Ge", "Ge", "Si", "Ge", "Ge", "Si", "Ge", "Si", "Ge", "Ge", "Ge", "Ge", "Si", "Si"], "positions_A": [[0.001, 0.006, 1.0], [-0.007, 1.364, 2.936], [1.963, 2.775, 2.933], [1.987, 4.23, 0.952], [0.004, -0.041, 4.849], [0.028, 1.388, 6.812], [1.992, 2.806, 6.815], [1.983, 4.235, 4.897], [0.004, 5.707, 0.971], [0.025, 7.098, 2.942], [1.993, 8.458, 2.961], [1.963, 9.883, 1.009], [-0.026, 5.669, 4.877], [-0.029, 7.105, 6.806], [1.963, 8.484, 6.789], [1.991, 9.904, 4.842], [3.996, -0.02, 0.97], [4.004, 1.386, 2.962], [6.029, 2.798, 2.959], [6.001, 4.256, 0.988], [3.992, -0.066, 4.878], [3.967, 1.411, 6.785], [5.998, 2.83, 6.791], [6.005, 4.255, 4.862], [3.989, 5.676, 1.002], [3.969, 7.1, 2.938], [5.996, 8.461, 2.954], [6.029, 9.891, 0.952], [4.018, 5.639, 4.846], [4.027, 7.11, 6.811], [6.028, 8.493, 6.793], [6.001, 9.909, 4.893]]}}, "superlattice_before_relaxing": {"cell_A": [[7.99, 0.0, 0.0], [0.0, 11.3, 0.0], [0.0, 0.0, 31.578]], "symbols": ["Ge", "Ge", "Ge", "Ge", "Ge", "Ge", "Ge", "Ge", "Ge", "Ge", "Ge", "Ge", "Ge", "Ge", "Ge", "Ge", "Ge", "Ge", "Ge", "Ge", "Ge", "Ge", "Ge", "Ge", "Ge", "Ge", "Ge", "Ge", "Ge", "Ge", "Ge", "Ge", "Ge", "Ge", "Ge", "Ge", "Ge", "Ge", "Ge", "Ge", "Ge", "Ge", "Ge", "Ge", "Ge", "Ge", "Ge", "Ge", "Ge", "Ge", "Ge", "Ge", "Ge", "Ge", "Ge", "Ge", "Ge", "Ge", "Ge", "Ge", "Ge", "Ge", "Ge", "Ge", "Si", "Si", "Ge", "Ge", "Si", "Ge", "Si", "Ge", "Ge", "Si", "Si", "Ge", "Ge", "Si", "Ge", "Si", "Ge", "Ge", "Ge", "Ge", "Si", "Ge", "Ge", "Si", "Ge", "Si", "Ge", "Ge", "Ge", "Ge", "Si", "Si", "Si", "Si", "Ge", "Ge", "Si", "Ge", "Si", "Ge", "Ge", "Si", "Si", "Ge", "Ge", "Si", "Ge", "Si", "Ge", "Ge", "Ge", "Ge", "Si", "Ge", "Ge", "Si", "Ge", "Si", "Ge", "Ge", "Ge", "Ge", "Si", "Si"], "positions_A": [[7.99, 0.0, 0.999], [7.99, 1.412, 2.996], [1.998, 2.825, 2.996], [1.998, 4.238, 0.999], [7.99, 0.0, 4.994], [7.99, 1.412, 6.992], [1.998, 2.825, 6.992], [1.998, 4.238, 4.994], [7.99, 0.0, 8.989], [7.99, 1.412, 10.987], [1.998, 2.825, 10.987], [1.998, 4.238, 8.989], [7.99, 0.0, 12.984], [7.99, 1.412, 14.982], [1.998, 2.825, 14.982], [1.998, 4.238, 12.984], [7.99, 5.65, 0.999], [7.99, 7.062, 2.996], [1.998, 8.475, 2.996], [1.998, 9.888, 0.999], [7.99, 5.65, 4.994], [7.99, 7.062, 6.992], [1.998, 8.475, 6.992], [1.998, 9.888, 4.994], [7.99, 5.65, 8.989], [7.99, 7.062, 10.987], [1.998, 8.475, 10.987], [1.998, 9.888, 8.989], [7.99, 5.65, 12.984], [7.99, 7.062, 14.982], [1.998, 8.475, 14.982], [1.998, 9.888, 12.984], [3.995, 0.0, 0.999], [3.995, 1.412, 2.996], [5.993, 2.825, 2.996], [5.993, 4.238, 0.999], [3.995, 0.0, 4.994], [3.995, 1.412, 6.992], [5.993, 2.825, 6.992], [5.993, 4.238, 4.994], [3.995, 0.0, 8.989], [3.995, 1.412, 10.987], [5.993, 2.825, 10.987], [5.993, 4.238, 8.989], [3.995, 0.0, 12.984], [3.995, 1.412, 14.982], [5.993, 2.825, 14.982], [5.993, 4.238, 12.984], [3.995, 5.65, 0.999], [3.995, 7.062, 2.996], [5.993, 8.475, 2.996], [5.993, 9.888, 0.999], [3.995, 5.65, 4.994], [3.995, 7.062, 6.992], [5.993, 8.475, 6.992], [5.993, 9.888, 4.994], [3.995, 5.65, 8.989], [3.995, 7.062, 10.987], [5.993, 8.475, 10.987], [5.993, 9.888, 8.989], [3.995, 5.65, 12.984], [3.995, 7.062, 14.982], [5.993, 8.475, 14.982], [5.993, 9.888, 12.984], [0.001, 0.006, 16.98], [7.983, 1.364, 18.917], [1.963, 2.775, 18.914], [1.987, 4.23, 16.933], [0.004, 11.259, 20.83], [0.028, 1.388, 22.793], [1.992, 2.806, 22.795], [1.983, 4.235, 20.877], [0.004, 5.707, 16.952], [0.025, 7.098, 18.923], [1.993, 8.458, 18.942], [1.963, 9.883, 16.99], [7.965, 5.669, 20.857], [7.961, 7.105, 22.786], [1.963, 8.484, 22.769], [1.991, 9.904, 20.823], [3.996, 11.28, 16.951], [4.004, 1.386, 18.943], [6.029, 2.798, 18.939], [6.001, 4.256, 16.969], [3.992, 11.234, 20.859], [3.967, 1.411, 22.765], [5.998, 2.83, 22.772], [6.005, 4.255, 20.842], [3.989, 5.676, 16.982], [3.969, 7.1, 18.918], [5.996, 8.461, 18.935], [6.029, 9.891, 16.933], [4.018, 5.639, 20.827], [4.027, 7.11, 22.791], [6.028, 8.493, 22.773], [6.001, 9.909, 20.874], [0.001, 0.006, 24.779], [7.983, 1.364, 26.716], [1.963, 2.775, 26.712], [1.987, 4.23, 24.731], [0.004, 11.259, 28.628], [0.028, 1.388, 30.591], [1.992, 2.806, 30.594], [1.983, 4.235, 28.676], [0.004, 5.707, 24.751], [0.025, 7.098, 26.721], [1.993, 8.458, 26.74], [1.963, 9.883, 24.788], [7.965, 5.669, 28.656], [7.961, 7.105, 30.585], [1.963, 8.484, 30.568], [1.991, 9.904, 28.621], [3.996, 11.28, 24.749], [4.004, 1.386, 26.742], [6.029, 2.798, 26.738], [6.001, 4.256, 24.767], [3.992, 11.234, 28.657], [3.967, 1.411, 30.564], [5.998, 2.83, 30.57], [6.005, 4.255, 28.641], [3.989, 5.676, 24.781], [3.969, 7.1, 26.717], [5.996, 8.461, 26.733], [6.029, 9.891, 24.732], [4.018, 5.639, 28.625], [4.027, 7.11, 30.59], [6.028, 8.493, 30.572], [6.001, 9.909, 28.672]]}, "superlattice_after_relaxing": {"cell_A": [[7.99, 0.0, 0.0], [0.0, 11.3, 0.0], [0.0, 0.0, 31.578]], "symbols": ["Ge", "Ge", "Ge", "Ge", "Ge", "Ge", "Ge", "Ge", "Ge", "Ge", "Ge", "Ge", "Ge", "Ge", "Ge", "Ge", "Ge", "Ge", "Ge", "Ge", "Ge", "Ge", "Ge", "Ge", "Ge", "Ge", "Ge", "Ge", "Ge", "Ge", "Ge", "Ge", "Ge", "Ge", "Ge", "Ge", "Ge", "Ge", "Ge", "Ge", "Ge", "Ge", "Ge", "Ge", "Ge", "Ge", "Ge", "Ge", "Ge", "Ge", "Ge", "Ge", "Ge", "Ge", "Ge", "Ge", "Ge", "Ge", "Ge", "Ge", "Ge", "Ge", "Ge", "Ge", "Si", "Si", "Ge", "Ge", "Si", "Ge", "Si", "Ge", "Ge", "Si", "Si", "Ge", "Ge", "Si", "Ge", "Si", "Ge", "Ge", "Ge", "Ge", "Si", "Ge", "Ge", "Si", "Ge", "Si", "Ge", "Ge", "Ge", "Ge", "Si", "Si", "Si", "Si", "Ge", "Ge", "Si", "Ge", "Si", "Ge", "Ge", "Si", "Si", "Ge", "Ge", "Si", "Ge", "Si", "Ge", "Ge", "Ge", "Ge", "Si", "Ge", "Ge", "Si", "Ge", "Si", "Ge", "Ge", "Ge", "Ge", "Si", "Si"], "positions_A": [[7.988, 0.005, 0.986], [7.99, 1.418, 2.984], [1.996, 2.837, 2.975], [1.992, 4.227, 0.952], [7.99, 0.004, 4.984], [7.99, 1.412, 6.988], [1.997, 2.826, 6.981], [1.998, 4.238, 4.982], [7.99, 0.003, 8.991], [7.99, 1.416, 10.993], [1.998, 2.828, 10.977], [1.997, 4.24, 8.979], [7.989, 0.008, 12.999], [7.992, 1.392, 15.026], [1.991, 2.829, 14.979], [1.996, 4.235, 12.977], [7.988, 5.676, 0.953], [7.992, 7.056, 2.979], [1.997, 8.474, 2.989], [1.994, 9.887, 0.993], [7.991, 5.651, 4.982], [7.99, 7.065, 6.98], [1.997, 8.479, 6.985], [1.998, 9.89, 4.985], [7.99, 5.655, 8.981], [7.99, 7.064, 10.982], [1.998, 8.478, 10.987], [1.997, 9.888, 8.986], [7.99, 5.647, 12.978], [7.993, 7.061, 14.972], [1.991, 8.485, 14.981], [1.998, 9.896, 12.984], [3.998, -0.003, 0.991], [3.996, 1.417, 2.983], [5.994, 2.834, 2.986], [5.997, 4.24, 0.983], [3.995, 0.006, 4.982], [3.995, 1.413, 6.983], [5.993, 2.827, 6.986], [5.992, 4.239, 4.989], [3.995, 0.001, 8.981], [3.995, 1.415, 10.976], [5.992, 2.829, 10.981], [5.993, 4.241, 8.984], [3.996, 0.01, 12.978], [3.993, 1.418, 14.979], [5.999, 2.829, 14.991], [5.994, 4.232, 12.985], [3.995, 5.654, 0.983], [3.993, 7.056, 2.99], [5.993, 8.471, 2.977], [5.998, 9.872, 0.967], [3.995, 5.652, 4.991], [3.995, 7.066, 6.987], [5.993, 8.48, 6.978], [5.992, 9.889, 4.976], [3.995, 5.654, 8.986], [3.995, 7.062, 10.987], [5.992, 8.478, 10.98], [5.993, 9.889, 8.98], [3.996, 5.652, 12.989], [3.993, 7.07, 14.985], [6.0, 8.48, 14.974], [5.992, 9.892, 12.977], [0.003, 0.002, 16.996], [7.984, 1.357, 18.931], [1.964, 2.763, 18.933], [1.992, 4.24, 16.977], [0.004, 11.254, 20.84], [0.029, 1.387, 22.796], [1.993, 2.805, 22.804], [1.983, 4.235, 20.888], [0.006, 5.683, 16.997], [0.024, 7.104, 18.939], [1.993, 8.459, 18.95], [1.965, 9.882, 16.997], [7.964, 5.67, 20.869], [7.96, 7.102, 22.798], [1.963, 8.48, 22.774], [1.99, 9.902, 20.831], [3.992, 11.281, 16.958], [4.004, 1.381, 18.956], [6.029, 2.79, 18.949], [5.997, 4.254, 16.984], [3.992, 11.227, 20.869], [3.967, 1.409, 22.771], [5.998, 2.828, 22.776], [6.005, 4.254, 20.847], [3.989, 5.674, 16.998], [3.971, 7.107, 18.926], [5.996, 8.464, 18.954], [6.025, 9.905, 16.965], [4.019, 5.639, 20.83], [4.028, 7.107, 22.797], [6.029, 8.49, 22.785], [6.002, 9.908, 20.891], [0.001, 0.005, 24.778], [7.984, 1.358, 26.712], [1.961, 2.771, 26.721], [1.988, 4.226, 24.74], [0.005, 11.251, 28.616], [0.026, 1.406, 30.548], [1.997, 2.802, 30.595], [1.985, 4.237, 28.682], [0.004, 5.704, 24.759], [0.026, 7.097, 26.727], [1.992, 8.456, 26.741], [1.962, 9.881, 24.791], [7.964, 5.672, 28.663], [7.958, 7.106, 30.594], [1.968, 8.475, 30.567], [1.99, 9.897, 28.622], [3.995, 11.278, 24.757], [4.004, 1.383, 26.752], [6.032, 2.794, 26.744], [6.001, 4.252, 24.773], [3.991, 11.224, 28.663], [3.968, 1.405, 30.565], [5.992, 2.824, 30.561], [6.004, 4.259, 28.642], [3.99, 5.674, 24.786], [3.968, 7.102, 26.718], [5.997, 8.459, 26.742], [6.03, 9.889, 24.741], [4.018, 5.638, 28.621], [4.029, 7.105, 30.587], [6.022, 8.489, 30.579], [6.002, 9.905, 28.68]]}, "run_times": ["r²SCAN+rVV10 relaxation of a strained layer in VASP, 2 runs (4 to 32 atoms): 65 to 971 s each on 16 vCPUs (AMD EPYC, Intel Xeon).", "r²SCAN and HSE06 levels of a strained layer in VASP, 2 runs (4 to 32 atoms): 246 to 1,491 s each on 16 vCPUs (AMD EPYC, Intel Xeon).", "r²SCAN levels of a strained layer, without and with spin–orbit coupling, in VASP, 2 runs (4 to 32 atoms): 62 to 510 s each on 16 vCPUs (AMD EPYC, Intel Xeon).", "r²SCAN relaxation of the superlattice in VASP (128 atoms): 1,202 s on 60 vCPUs (Intel Xeon)."]}